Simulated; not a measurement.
{"formula": "YMg3Zn8", "space_group": "P3m1", "property": "plasma frequency and Fermi velocity", "method": {"name": "r²SCAN", "program": "The DFT code and BoltzTraP2 26.3.1", "known_error": "In our tests on 28 metals, its plasma frequencies missed the measured ones by 13% in the median and were mostly too high, most of all in the magnets Fe and FeSn, at 1.7 and 2.6 times the measured."}, "notes": ["BoltzTraP2 interpolated the bands from 316 irreducible k-points. The sums over the Fermi surface are at 300 K, without spin–orbit coupling. The plasma frequency is Drude's, unscreened. All electrons are taken to have one mean free path λ, which isn't calculated. Correlations that make electrons heavier are left out."], "values": {"plasma_frequency_eV": 4.21, "rms_fermi_velocity_1e5_m_per_s": 6.19, "resistivity_times_mean_free_path_1e-16_ohm_m2": 18.3, "lowest_plasma_frequency_eV": 3.84, "highest_plasma_frequency_eV": 4.39, "resistivity_times_mean_free_path_along_best_axis_1e-16_ohm_m2": 17.2, "resistivity_times_mean_free_path_along_worst_axis_1e-16_ohm_m2": 21.0}, "structure": {"cell": {"a": 5.199, "c": 8.613}, "sites": [["Y", "1a", 0, 0, 0], ["Mg", "1a", 0, 0, 0.3768], ["Mg", "1b", "1/3", "2/3", 0.4975], ["Mg", "1b", "1/3", "2/3", 0.8621], ["Zn", "1c", "2/3", "1/3", 0.4449], ["Zn", "1c", "2/3", "1/3", 0.9391], ["Zn", "3d", 0.4979, 0.5021, 0.1962], ["Zn", "3d", 0.8364, 0.1636, 0.6843]], "relaxed_in": "r²SCAN", "starting_structure": "a calculated one from the Alexandria database"}, "ground_state": {"method": "r²SCAN", "program": "dft", "energy_above_hull_meV_per_atom": 16, "magnetic_order": "none"}, "notes_on_the_results": {"notes": ["The plasma frequency is 4.39 eV in the ab plane and 3.84 along c, with a root mean square of 4.21. On their own k-mesh, these sums have 0.30 states per eV and atom at the Fermi level.", "The resistivity times λ is 17.2 × 10⁻¹⁶ Ω m² in the ab plane and 21.0 along c, with a harmonic mean of 18.3."]}, "run_times": {"this_property": ["r²SCAN single point with band energies, 5 runs (12 atoms, 288 k-points): from 10 s (bands at 54 k-points) to 30 s (bands at 320 k-points) on 16 vCPUs (AMD EPYC), summing to 1.9 min.", "BoltzTraP2, band interpolation and Boltzmann transport, 3 runs (12 atoms, 8 bands): from 6 s (54 irreducible k-points) to 9 s (147 irreducible k-points) on 4 vCPUs (AMD EPYC), summing to 23 s.", "Together these used 31 vCPU-minutes."]}}